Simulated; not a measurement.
{"formula": "K2P3", "space_group": "Fmmm", "property": "Seebeck coefficient against doping and temperature", "of": {"carriers": "holes"}, "method": {"name": "Boltzmann equation at a constant relaxation time, on HSE06's bands with spin–orbit coupling", "program": "The DFT code and BoltzTraP2 26.3.1", "known_error": "In our tests on 16 doped crystals with gaps under 1 eV in r²SCAN, it missed 66 measured coefficients by 20 μV/K in the median, and nine in ten by under 70. Our tests had bands that were fitted to HSE06's levels at fewer k-points."}, "notes": ["Each mass is that of one parabolic band with as many holes and the same conductivity or Seebeck coefficient.", "The values without an axis are for grains of all orientations side by side.", "While one sign of carrier conducts, the coefficient depends on how the relaxation time changes with energy, and not on its length. The second set of values has scattering in proportion to the density of states, which in doped crystals missed measurements by more, nearly always falling short, and sometimes had the wrong sign.", "The highest power factor is sought among the dopings of 10¹⁷ to 10²¹ per cm³ that give the coefficient the carriers' own sign, and leave the Fermi level within 0.5 eV of the gap.", "Doping only moves the Fermi level in the static crystal's bands, which is crude at 10²¹ per cm³. Phonon drag and polarons are left out, and whether the crystal can be so doped or so heated isn't calculated."], "caution": "The crystal's structure or ground state is in some doubt; see the notes after the results.", "values": {"net_doping_per_cm3": [1e+18, 1e+19, 1e+20, 1e+21], "seebeck_coefficient_microvolt_per_K": {"300 K": [466, 272, 110, 24], "600 K": [566, 369, 185, 51], "900 K": [620, 425, 233, 75]}, "seebeck_coefficient_with_scattering_by_density_of_states_microvolt_per_K": {"300 K": [410, 217, 61, 8], "600 K": [500, 304, 124, 11], "900 K": [555, 360, 171, 22]}, "seebeck_coefficient_by_axis_microvolt_per_K": {"a": {"300 K": [469, 276, 116, 24], "600 K": [573, 377, 193, 46], "900 K": [626, 430, 238, 67]}, "b": {"300 K": [466, 272, 111, 25], "600 K": [567, 370, 186, 55], "900 K": [623, 427, 236, 79]}, "c": {"300 K": [451, 256, 85, 8], "600 K": [527, 330, 139, 52], "900 K": [562, 380, 188, 90]}}, "conductivity_over_relaxation_time_1e18_per_ohm_m_s": {"300 K": [0.039, 0.39, 3.6, 23], "600 K": [0.034, 0.34, 3.2, 22], "900 K": [0.03, 0.29, 2.8, 19]}, "conductivity_over_relaxation_time_by_axis_1e18_per_ohm_m_s": {"a": {"300 K": [0.043, 0.43, 4.1, 30], "600 K": [0.04, 0.39, 3.8, 28], "900 K": [0.035, 0.35, 3.4, 24]}, "b": {"300 K": [0.061, 0.61, 5.6, 36], "600 K": [0.054, 0.54, 5.0, 35], "900 K": [0.047, 0.47, 4.5, 32]}, "c": {"300 K": [0.013, 0.13, 1.0, 1.9], "600 K": [0.0093, 0.091, 0.75, 2.2], "900 K": [0.0066, 0.064, 0.56, 2.4]}}, "undoped_seebeck_coefficient_microvolt_per_K": {"600 K": 71, "900 K": 173}, "undoped_seebeck_coefficient_with_scattering_by_density_of_states_microvolt_per_K": {"600 K": 24, "900 K": 221}, "undoped_seebeck_coefficient_by_axis_microvolt_per_K": {"a": {"600 K": 396, "900 K": 298}, "b": {"600 K": 724, "900 K": 571}, "c": {"600 K": -915, "900 K": -620}}, "undoped_conductivity_over_relaxation_time_1e18_per_ohm_m_s": {"600 K": 1.8e-05, "900 K": 0.0021}, "undoped_conductivity_over_relaxation_time_by_axis_1e18_per_ohm_m_s": {"a": {"600 K": 1.6e-05, "900 K": 0.0022}, "b": {"600 K": 1.9e-05, "900 K": 0.0025}, "c": {"600 K": 1.8e-05, "900 K": 0.0016}}, "undoped_carriers_of_each_sign_per_cm3": {"600 K": 270000000000000.0, "900 K": 4.3e+16}, "fermi_level_below_the_valence_band_top_eV": {"300 K": [-0.07, -0.01, 0.08, 0.33], "600 K": [-0.21, -0.09, 0.05, 0.32], "900 K": [-0.37, -0.19, 0.0, 0.29]}, "conductivity_mass_in_electron_masses": {"300 K": [0.72, 0.73, 0.79, 1.2], "600 K": [0.82, 0.83, 0.88, 1.3], "900 K": [0.95, 0.96, 1.0, 1.4]}, "seebeck_mass_in_electron_masses": {"300 K": [0.81, 0.81, 0.87, 0.81], "600 K": [0.88, 0.88, 0.91, 0.86], "900 K": [0.9, 0.91, 0.92, 0.86]}, "highest_power_factor_over_relaxation_time_1e10_W_per_m_K2_s": {"300 K": 4.3, "600 K": 12, "900 K": 18}, "doping_at_that_power_factor_per_cm3": {"300 K": 7e+19, "600 K": 2e+20, "900 K": 3e+20}, "seebeck_coefficient_at_that_power_factor_microvolt_per_K": {"300 K": 127, "600 K": 146, "900 K": 161}, "gap_of_these_bands_eV": 1.28}, "structure": {"cell": {"a": 8.528, "b": 9.277, "c": 14.135}, "sites": [["K", "8f", 0.25, 0.25, 0.25], ["K", "8h", 0, 0.2275, 0], ["P", "8i", 0, 0, 0.3466], ["P", "16n", 0.2184, 0, 0.4238]], "relaxed_in": "r²SCAN+rVV10", "starting_structure": "a calculated one from the Materials Project"}, "ground_state": {"method": "r²SCAN+rVV10", "program": "dft", "energy_above_hull_meV_per_atom": 0, "magnetic_order": "none"}, "notes_on_the_results": {"notes": ["HSE06's levels were calculated at every k-point. A rough fit to them, from r²SCAN's bands, served only to choose the first of those k-points.", "The bands have a gap of 1.28 eV, against a gap of 0.90 eV in r²SCAN with spin–orbit coupling.", "Within 0.3 eV of their top, the valence bands have maxima at the zone-boundary point k = (0, 1, 0) (one valley). Here k is in the reciprocal axes of the conventional cell. Valleys with a barrier of under 15 meV between them count as one. Where two bands cross, the interpolation can make the crossing look like a valley.", "The sums count the calculated bands' states within 1.2 eV of the band edges, with BoltzTraP2's limit on the Fermi function's argument (fd._FD_XMAX) set to 60. For the second set, our script finds the mean squared velocity at each energy in bins of 0.005 meV, on up to eight randomly shifted k-meshes.", "BoltzTraP2 interpolated the bands from 171 k-points that symmetry leaves distinct, and misses further points near the edges by about 3 meV. As a check, the sums were repeated with those further points in the interpolation, with other random shifts. That changes the given tables of Seebeck coefficients and conductivities by 1% or less, with a coefficient's size taken as at least 86 μV/K and at most 500.", "The undoped values hang on the gap, and the coefficient above all on the assumption that electrons and holes have the same relaxation time. At 600 and 900 K they hold only for a perfect crystal, since a real one's defects can outnumber so few carriers. At 300 K so few carriers cross the gap that they aren't given.", "The remaining notes are on the crystal's structure and ground state.", "At its size, the gap in r²SCAN+rVV10 is typically 20 to 40% too narrow, by our tests, and can be under half the real one."]}, "run_times": {"this_property": ["r²SCAN single point, 2 runs (10 atoms): 7 s (32 k-points) and 10 s (147 k-points) on 4 vCPUs (AMD EPYC).", "r²SCAN single point with band energies, 2 runs (10 atoms, 32 k-points): 11 s (bands at 30 k-points) and 16 s (bands at 61 k-points) on 4 vCPUs (AMD EPYC).", "r²SCAN+SOC single point with band energies, 5 runs (10 atoms, 32 k-points): from 7 s (bands at 8 k-points) to 24 s (bands at 119 k-points) on 16 vCPUs (AMD EPYC), summing to 63 s.", "Gaussian-process model of a hybrid's correction to the bands, 4 runs: 1 to 2 s each on 4 vCPUs (AMD EPYC), summing to 5 s.", "HSE06+SOC single point with band energies, 3 runs (10 atoms, 3×3×3 k-mesh, light settings): from 51 s (bands at 16 k-points) to 69 s (bands at 20 k-points) on 16 vCPUs (AMD EPYC), summing to 3.0 min.", "HSE06+SOC single point with band energies, 3 runs (10 atoms, 3×3×3 k-mesh, light settings): from 78 s (bands at 8 k-points) to 18 min (bands at 188 k-points) on 16 vCPUs (Intel Xeon), summing to 22 min.", "BoltzTraP2, band interpolation and Boltzmann transport, 2 runs (10 atoms, 6 bands): 12 s (171 irreducible k-points) and 15 s (195 irreducible k-points) on 4 vCPUs (Intel Xeon).", "BoltzTraP2, band interpolation and search for valleys (10 atoms, 6 bands, 171 irreducible k-points): 4 s on 4 vCPUs (Intel Xeon).", "Together these used 7.0 vCPU-hours."]}}